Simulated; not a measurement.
{"formula": "MgInAlTe4", "space_group": "I-4", "property": "spin–orbit splittings at the band edges", "method": {"name": "r²SCAN with spin–orbit coupling", "program": "dft", "known_error": "In our tests on 11 semiconductors with no atom heavier than tellurium, r²SCAN's split-off energies were typically 5% under the measured ones (in Carrier and Wei, arXiv:cond-mat/0403409), while its gaps are usually too narrow, and its spin splittings have had only one test against measurement (Sakano et al., arXiv:1205.3005)."}, "notes": ["The bands, and so the gap, were made self-consistent with spin–orbit coupling, with no atom moved.", "Coordinates of k are in the reciprocal axes of the conventional cell.", "The remaining notes are on the crystal's structure and ground state.", "The gap in r²SCAN+rVV10 is typically 20 to 30% too narrow, by our tests.", "With spin–orbit coupling a gap in r²SCAN+rVV10 is usually too narrow, so it needn't be nearer the real one than the gap without."], "structure": {"cell": {"a": 6.198, "c": 12.212}, "sites": [["Mg", "2a", 0, 0, 0], ["In", "2c", 0, 0.5, 0.25], ["Al", "2b", 0, 0, 0.5], ["Te", "8g", 0.2144, 0.2608, 0.6303]], "relaxed_in": "r²SCAN+rVV10", "starting_structure": "a calculated one, made by putting other elements into a structure from the Materials Project or the Crystallography Open Database and relaxing it with the learned potential PET-OMat"}, "values": {"r²SCAN_gap_without_the_coupling_eV": 1.77, "r²SCAN_gap_with_the_coupling_eV": 1.53, "valence_top_at": "Γ", "conduction_bottom_at": "zone-boundary point k = (0, 0, 1)", "valence_split_off_energy_eV": 0.77, "valence_spin_splitting_meV": 0, "valence_spin_splitting_coefficient_α_eV_Å": 0.15, "conduction_spin_splitting_meV": 0, "conduction_spin_splitting_coefficient_α_eV_Å": 0.12}, "ground_state": {"method": "r²SCAN+rVV10", "program": "dft", "energy_above_hull_meV_per_atom": 0, "magnetic_order": "none"}, "notes_on_the_results": {"notes": ["Without the coupling, the valence edge at Γ has three levels within 13 meV. With it, the second pair of levels there lies 14 meV lower than the first, and the third 778 meV lower. That fits one threefold level which the crystal field has split, with a split-off energy of 771 meV, though the levels' orbitals weren't examined.", "Without the coupling, the conduction edge isn't a threefold level that lies clear of the other bands, so it gets no split-off energy.", "Spins at the valence edge: the band's two branches lie within 1 meV of each other. Near Γ they part by 2αk, with a linear coefficient α of 0.15 eV Å across [0 0 1] and next to nothing along it. The spins turn the opposite way to k as k goes round the point, in Dresselhaus's pattern. Their component along any one axis makes up at most 50% of their squared length, with each direction of k weighted by its splitting squared. Rashba's pattern makes up 0% of the spins' squared length, with the same weights.", "Spins at the conduction edge: the band's two branches lie within 1 meV of each other. Near the zone-boundary point k = (0, 0, 1) they part by 2αk, with a linear coefficient α of 0.12 eV Å across [0 0 1] and next to nothing along it. The spins turn the opposite way to k as k goes round the point, in Dresselhaus's pattern. Their component along any one axis makes up at most 50% of their squared length, with each direction of k weighted by its splitting squared. Rashba's pattern makes up 0% of the spins' squared length, with the same weights."]}, "run_times": {"this_property": ["r²SCAN single point, 2 runs (7 atoms): 9 s (36 k-points) and 17 s (200 k-points) on 4 vCPUs (AMD EPYC).", "r²SCAN single point with band energies, 2 runs (7 atoms, 36 k-points): 12 s (bands at 27 k-points) and 20 s (bands at 62 k-points) on 4 vCPUs (AMD EPYC).", "r²SCAN+SOC single point with band energies (7 atoms, 36 k-points, with a search for the band edges over many further k-points): 21 s on 16 vCPUs (AMD EPYC).", "Together these used 9.5 vCPU-minutes."]}}